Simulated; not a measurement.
{"formula": "YIrO4", "space_group": "P2_1/c", "property": "surface energy and band edges", "of": {"face": "(1 0 0)", "termination": "O, with Y at 0.30 Å, O at 0.56 Å and IrO at 1.66 Å beneath it as cut"}, "method": {"name": "r²SCAN on a slab, with HSE06 for the band edges that are marked so", "program": "dft", "known_error": "Magnets with a gap are untested, and on ten faces of other crystals ionisation energies were on average 0.8 eV too low in r²SCAN and 0.4 eV off in HSE06, and up to 1.7 and 1.1 too low."}, "notes": ["The slab was started in the crystal's magnetic order, and no other was tried at the face.", "The moments are sizes, for each element's outermost atoms, however deep those lie. Each is within a sphere whose radius is about 0.4 of its atom's shortest bond, so a change in that bond at the face changes the value by that alone.", "The cut breaks 10.2 Y–O (2.23 Å) bonds per nm², for the two new faces together.", "The slab's atoms weren't shaken in DFT, so any distortion that orders the orbitals at the face may have been missed. In our tests with a U on six faces whose ions have a choice of orbitals, shaking lowered two surface energies, by 12 and 23%.", "The slab is bare and stoichiometric. A learned potential (PET-OMat) chose its cut and starting positions, from which r²SCAN relaxed it, with its middle held. A reconstruction may have been missed.", "The remaining notes are on the crystal's structure and ground state.", "The ground state's two gaps alone don't show whether spin–orbit coupling has inverted the bands.", "The magnetic orders were compared without spin–orbit coupling, which is strong on Ir, and can change which is lowest.", "r²SCAN can choose the wrong magnetic order, or give one to a crystal that really has none."], "caution": "Some of these results are doubtful; see the notes after them.", "values": {"surface_energy_J_per_m2": 1.11, "ionisation_energy_eV": 4.59, "electron_affinity_eV": 4.41, "ionisation_energy_hse06_eV": 5.25, "electron_affinity_hse06_eV": 4.06, "gap_at_face_eV": 0.18, "tensile_surface_stress_averaged_over_directions_N_per_m": -0.3, "outer_atoms_move_out_from_slab_middle_A": {"O": -0.04}, "moment_within_spheres_of_topmost_atoms_μB": {"Ir": 0.73}, "their_moment_within_spheres_in_the_crystal_μB": {"Ir": 0.71}}, "structure": {"cell": {"a": 7.524, "b": 5.334, "c": 7.335, "beta": 98.94}, "sites": [["Y", "4e", 0.1523, 0.2205, 0.392], ["Ir", "4e", 0.338, 0.7292, 0.1995], ["O", "4e", 0.1121, 0.5257, 0.1764], ["O", "4e", 0.1873, 0.0122, 0.1205], ["O", "4e", 0.3328, 0.6228, 0.9445], ["O", "4e", 0.4399, 0.0976, 0.8049]], "relaxed_in": "r²SCAN", "starting_structure": "a calculated one from the Alexandria database", "slab": {"atoms": 72, "thickness_A": 22.3, "surface_cell": {"a": 5.33, "b": 7.34, "gamma": 90.0}}}, "ground_state": {"method": "r²SCAN", "program": "dft", "energy_above_hull_meV_per_atom": 11, "magnetic_order": "antiferromagnetic"}, "notes_on_the_results": {"notes": ["Those differ slightly, which adds to the error of any difference between the runs, and can by itself fail a check.", "The values leave out spin–orbit coupling, which takes the crystal's gap from 0.18 to 0.10 eV, and can move both band edges. If it inverts the bands, the real face may have states that cross the gap.", "The remaining notes are on the crystal's structure and ground state.", "Without a U, the gap in r²SCAN of a compound with moments on an open d shell can be several times too narrow.", "By the formula's charges, its Ir has four 5d electrons, and in an octahedron spin–orbit coupling usually leaves such an ion with no moment (J = 0). So the real crystal may well have no moments on Ir, and no order of them. In our tests K₂OsBr₆ and Ba₂YIrO₆ kept their moments even with the coupling, though both are really non-magnetic (Warzanowski et al., doi:10.1103/PhysRevB.108.125120, 2023; and Hammerath et al., arXiv:1707.06027, 2017)."]}, "run_times": {"this_property": ["The learned potential PET-OMat, first guess at the structure, which DFT may not use (24 atoms): 9 s on 4 vCPUs (Intel Xeon).", "The learned potential PET-OMat, screening and relaxations of candidate slabs, 4 runs: from 3.5 min (at most 96 atoms, 1 face) to 8.2 min (at most 96 atoms, 13 faces) on 16 vCPUs, summing to 21 min.", "r²SCAN relaxation in a fixed cell, 7 runs (15 k-points, spin-polarised, cell with vacuum): from 53 s (48 atoms, 5 steps) to 4.9 min (72 atoms, 9 steps) on 16 vCPUs, summing to 18 min.", "r²SCAN single point, 15 runs (spin-polarised): from 19 s (48 atoms, 6 k-points, cell with vacuum) to 3.6 min (72 atoms, 18 k-points, cell with vacuum) on 16 vCPUs (AMD EPYC), summing to 19 min.", "r²SCAN single point with band energies, 5 runs (spin-polarised): from 19 s (24 atoms, 64 k-points, bands at 1 k-point) to 4.5 min (72 atoms, 18 k-points, bands at 22 k-points, cell with vacuum) on 16 vCPUs (AMD EPYC), summing to 16 min.", "r²SCAN single point with band energies (24 atoms, 24 k-points, bands at 1 k-point, spin-polarised): 22 s on 4 vCPUs (AMD EPYC).", "HSE06 single point with band energies (24 atoms, 24 k-points, bands at 4 k-points, spin-polarised): 1.7 min on 16 vCPUs (AMD EPYC).", "HSE06 single point, 4 runs (48 atoms, spin-polarised, cell with vacuum): from 3.4 min (6 k-points) to 4.3 min (9 k-points) on 16 vCPUs (AMD EPYC), summing to 15 min.", "r²SCAN relaxation in a fixed cell, with its SCF unconverged (48 atoms, 15 k-points, spin-polarised, cell with vacuum): 10 min on 16 vCPUs (AMD EPYC).", "r²SCAN relaxation in a fixed cell (48 atoms, 15 k-points, spin-polarised, cell with vacuum, 14 steps): 59 min on 32 vCPUs (AMD EPYC).", "Together these used 58 vCPU-hours.", "These runs were for 4 cuts of its faces together."]}}